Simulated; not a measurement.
{"formula": "K3BAs2", "space_group": "C2/c", "property": "surface energy and band edges", "of": {"face": "(1 1 -1)", "termination": "K, with As at 0.76 Å beneath it as cut"}, "method": {"name": "r²SCAN+rVV10 on a slab, with HSE06 for the band edges that are marked so", "program": "dft", "known_error": "In our tests on ten faces, ionisation energies were on average 0.4 eV off in HSE06 and 0.8 in r²SCAN, and up to 1.1 and 1.7 too low (MgO), and seven faces' affinities 0.3 and 0.4 eV off on average, and up to 0.9 and 1.2; the surface energy is untested."}, "notes": ["The cut breaks 12.9 K–As (3.34 to 3.50 Å) bonds per nm², besides 4.8 K–K (4.09 to 4.21 Å) contacts, for the two new faces together.", "The slab is bare and stoichiometric. A learned potential (PET-OMat) chose its cut and starting positions, from which r²SCAN+rVV10 relaxed it, with its middle held. A reconstruction may have been missed.", "The remaining notes are on the crystal's structure and ground state.", "The gap in r²SCAN+rVV10 is typically 20 to 30% too narrow, by our tests."], "values": {"surface_energy_J_per_m2": 0.3, "ionisation_energy_eV": 3.18, "electron_affinity_eV": 1.36, "ionisation_energy_hse06_eV": 3.33, "electron_affinity_hse06_eV": 1.23, "gap_at_face_eV": 1.82, "tensile_surface_stress_averaged_over_directions_N_per_m": 0.2, "outer_atoms_move_out_from_slab_middle_A": {"K": -0.3}}, "structure": {"cell": {"a": 9.483, "b": 8.987, "c": 9.194, "beta": 111.88}, "sites": [["K", "4e", 0, 0.1475, 0.25], ["K", "8f", 0.2025, 0.4467, 0.982], ["B", "4e", 0, 0.7838, 0.25], ["As", "8f", 0.1324, 0.2214, 0.6424]], "relaxed_in": "r²SCAN+rVV10", "starting_structure": "a calculated one from the Materials Project", "slab": {"atoms": 36, "thickness_A": 17.6, "surface_cell": {"a": 6.53, "b": 9.73, "gamma": 102.7}}}, "ground_state": {"method": "r²SCAN+rVV10", "program": "dft", "energy_above_hull_meV_per_atom": 0, "magnetic_order": "none"}, "run_times": {"this_property": ["The learned potential PET-OMat, first guess at the structure, which DFT may not use (12 atoms): 8 s on 4 vCPUs (AMD EPYC).", "The learned potential PET-OMat, screening and relaxations of candidate slabs, 3 runs (at most 128 atoms): from 38 s (1 face) to 7.4 min (16 faces) on 16 vCPUs (AMD EPYC), summing to 8.9 min.", "r²SCAN+rVV10 relaxation in a fixed cell, 8 runs (cell with vacuum): from 13 s (24 atoms, 6 k-points, 4 steps) to 29 s (36 atoms, 6 k-points, 5 steps) on 16 vCPUs (AMD EPYC), summing to 2.9 min.", "r²SCAN+rVV10 single point, 8 runs (cell with vacuum): from 9 s (24 atoms, 16 k-points) to 31 s (36 atoms, 16 k-points) on 16 vCPUs (AMD EPYC), summing to 2.4 min.", "r²SCAN+rVV10 single point, 7 runs: from 12 s (12 atoms, 48 k-points) to 56 s (24 atoms, 4 k-points, cell with vacuum) on 4 vCPUs, summing to 4.1 min.", "r²SCAN+rVV10 single point with band energies, 4 runs (36 atoms, cell with vacuum): from 44 s (16 k-points, bands at 20 k-points) to 55 s (12 k-points, bands at 17 k-points) on 16 vCPUs (AMD EPYC), summing to 3.2 min.", "r²SCAN+rVV10 single point with band energies, 2 runs (12 atoms, bands at 1 k-point): 28 s (30 k-points) and 30 s (45 k-points) on 4 vCPUs (Intel Xeon).", "HSE06 single point with band energies (12 atoms, 45 k-points, bands at 3 k-points): 23 s on 16 vCPUs (AMD EPYC).", "HSE06 single point, 4 runs (24 atoms, 4 k-points, cell with vacuum): 25 to 33 s each on 16 vCPUs (AMD EPYC), summing to 2.0 min.", "Together these used 5.6 vCPU-hours.", "These runs were for 4 cuts of its faces together."]}}